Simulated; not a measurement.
{"formula": "YMg11Al", "space_group": "C2/m", "property": "relaxed structure and formation energy", "method": {"name": "r²SCAN", "program": "dft", "known_error": "On alloys and other crystals with few anions or none in our tests, it missed measured formation enthalpies by 0.05 eV per atom and volumes by 1.5% on average. Its competing phases and elements may have used any of our builds. Put on one zero, their energies agreed within 0.13 meV per atom in nine of ten, but about one magnetic run in fifty ended in another state."}, "notes": ["A learned potential took the relaxation's first steps, and DFT finished it. No distortion of lower symmetry was looked for, except any that an order of spins or orbitals brings, so the crystal may be unstable against one.", "The hull is built from a list of measured and predicted phases of these elements, in the same method. Most of those were relaxed by a learned potential and then loosely by DFT, which in a few left the potential's cell as it was.", "In our tests the cohesive energies of 22 transition metals missed by 0.4 eV per atom on average, and a compound carries its elements' errors in proportion.", "The states at the Fermi level are averaged over about 0.1 eV.", "A label such as Mg1 counts that element's sites, in the structure's order.", "The formation energy is relative to hcp Y (ferromagnetic in r²SCAN, unlike the real metal; the moments lower that metal by about 40 meV per Y atom), hcp Mg and fcc Al.", "Our list of phases has no other structure of this formula, so none was compared."], "values": {"formation_energy_eV_per_atom": -0.04, "energy_above_hull_meV_per_atom": 44, "cohesive_energy_eV_per_atom": 2.08, "band_gap_eV": 0.0, "states_at_fermi_level_per_eV_per_atom": 0.35, "unenhanced_sommerfeld_coefficient_mJ_per_K2_per_mol_of_atoms": 0.82, "density_g_per_cm3": 2.15, "volume_Å3_per_atom": 22.82, "magnetic_order": "none", "dimensions_of_bonding": 3, "is_polar": false, "nearest_neighbours_Å": {"Mg–Al": 2.89, "Mg–Mg": 2.89, "Y–Mg": 3.56}, "neighbours": {"Y": "18 Mg at 3.56 to 3.88 Å and 2 Al at 3.86 Å", "Mg1": "2 Al at 2.89 Å, 8 Mg (4 at 2.93 and 4 at 3.07 Å) and 2 Y at 3.83 Å [icosahedron]", "Mg2": "10 Mg at 2.89 to 3.13 Å and 2 Y at 3.88 Å [icosahedron]", "Mg3": "1 Al at 2.90 Å, 9 Mg at 2.93 to 3.35 Å and 2 Y at 3.60 Å [distorted icosahedron]", "Mg4": "12 Mg at 3.02 to 3.63 Å, 1 Al at 3.06 Å and 1 Y at 3.56 Å", "Al": "10 Mg (2 at 2.89, 4 at 2.90 and 4 at 3.06 Å) and 2 Y at 3.86 Å [icosahedron]"}, "lowest_mixture_of_other_formulas": [{"formula": "Mg", "share_of_atoms": 0.769}, {"formula": "YMgAl", "space_group": "P-62m", "share_of_atoms": 0.231, "formation_energy_eV_per_atom": -0.364, "structure_is_from": "the Materials Project"}], "energy_above_that_mixture_meV_per_atom": 44}, "structure": {"cell": {"a": 5.784, "b": 14.395, "c": 7.663, "beta": 111.57}, "sites": [["Y", "2a", 0, 0, 0], ["Mg", "2c", 0, 0, 0.5], ["Mg", "4e", 0.25, 0.25, 0], ["Mg", "8j", 0.1041, 0.3957, 0.2139], ["Mg", "8j", 0.1797, 0.1735, 0.3552], ["Al", "2d", 0, 0.5, 0.5]], "relaxed_in": "r²SCAN", "before_relaxation": {"source": "a calculated one from the Alexandria database", "space_group": "C2/m", "cell": {"a": 5.844, "b": 14.398, "c": 7.674, "beta": 111.58}, "sites": [["Y", "2a", 0, 0, 0], ["Mg", "2c", 0, 0, 0.5], ["Mg", "4e", 0.25, 0.25, 0], ["Mg", "8j", 0.1041, 0.3956, 0.2137], ["Mg", "8j", 0.179, 0.1734, 0.3544], ["Al", "2d", 0, 0.5, 0.5]]}}, "notes_on_the_results": {"notes": ["No lower state came from starting with parallel or opposed spins."]}, "run_times": {"relaxation_and_ground_state": ["The learned potential PET-MAD, first guess at the structure, which DFT may not use (13 atoms): 17 s on 4 vCPUs (AMD EPYC).", "r²SCAN single point, 4 runs (13 atoms): from 9 s (120 k-points, light settings) to 18 s (36 k-points, spin-polarised) on 4 vCPUs (AMD EPYC), summing to 57 s.", "r²SCAN single point, 8 runs: from 7 s (13 atoms, 160 k-points, light settings) to 15 s (26 atoms, 72 k-points, spin-polarised, light settings) on 16 vCPUs (AMD EPYC), summing to 87 s.", "r²SCAN relaxation, 2 runs (13 atoms, 4 steps): 12 s (160 k-points) and 21 s (375 k-points) on 16 vCPUs (AMD EPYC).", "r²SCAN single point with band energies (13 atoms, 192 k-points, bands at 243 k-points): 13 s on 16 vCPUs (AMD EPYC).", "Together these used 40 vCPU-minutes."]}}